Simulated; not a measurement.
{"formula": "CaPdAg", "space_group": "Imma", "property": "plasma frequency and Fermi velocity", "method": {"name": "r²SCAN", "program": "The DFT code and BoltzTraP2 26.3.1", "known_error": "In our tests on 28 metals, its plasma frequencies missed the measured ones by 13% in the median and were mostly too high, most of all in the magnets Fe and FeSn, at 1.7 and 2.6 times the measured."}, "notes": ["BoltzTraP2 interpolated the bands from 280 irreducible k-points. The sums over the Fermi surface are at 300 K, without spin–orbit coupling. The plasma frequency is Drude's, unscreened. All electrons are taken to have one mean free path λ, which isn't calculated. Correlations that make electrons heavier are left out."], "values": {"plasma_frequency_eV": 4.83, "rms_fermi_velocity_1e5_m_per_s": 7.69, "resistivity_times_mean_free_path_1e-16_ohm_m2": 16.8, "lowest_plasma_frequency_eV": 4.48, "highest_plasma_frequency_eV": 5.19, "resistivity_times_mean_free_path_along_best_axis_1e-16_ohm_m2": 15.3, "resistivity_times_mean_free_path_along_worst_axis_1e-16_ohm_m2": 18.5}, "structure": {"cell": {"a": 5.476, "b": 5.651, "c": 7.809}, "sites": [["Ca", "4e", 0, 0.25, 0.6278], ["Pd", "4a", 0, 0, 0], ["Ag", "4c", 0.25, 0.25, 0.25]], "relaxed_in": "r²SCAN", "starting_structure": "a calculated one from the Alexandria database"}, "ground_state": {"method": "r²SCAN", "program": "dft", "energy_above_hull_meV_per_atom": 8, "magnetic_order": "none"}, "notes_on_the_results": {"notes": ["The plasma frequency is 5.19 eV along a, 4.79 along c and 4.48 along b, with a root mean square of 4.83. On their own k-mesh, these sums have 0.30 states per eV and atom at the Fermi level.", "The resistivity times λ is 15.3 × 10⁻¹⁶ Ω m² along a, 16.9 along c and 18.5 along b, with a harmonic mean of 16.8."]}, "run_times": {"this_property": ["r²SCAN single point with band energies (6 atoms, 7×7×7 k-mesh, bands at 102 k-points): 19 s on 4 vCPUs (AMD EPYC).", "r²SCAN single point with band energies, 2 runs (6 atoms, 7×7×7 k-mesh): 10 s (bands at 280 k-points) and 12 s (bands at 320 k-points) on 16 vCPUs (AMD EPYC).", "BoltzTraP2, band interpolation and Boltzmann transport, 2 runs (6 atoms, 4 bands): 9 s (102 irreducible k-points) and 9 s (280 irreducible k-points) on 4 vCPUs (Intel Xeon).", "Together these used 8.3 vCPU-minutes."]}}